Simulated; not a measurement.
{"formula": "Ba3Ga2Al4", "space_group": "C2/m", "property": "electric field gradients and quadrupole couplings", "method": {"name": "r²SCAN", "program": "dft", "known_error": "In our tests on 74 crystals, 83 quadrupole couplings of various elements lay typically 10% from the measured ones, and within 25% four times in five, though small ones can be far off."}, "notes": ["The gradients are for atoms at rest. Vzz is the tensor's principal value of largest size. A coupling is the size of eQVzz/h, for the isotope's tabulated quadrupole moment Q (Stone, IAEA, INDC(NDS)-0833, 2021). A site's number counts its element's sites in the structure's order."], "caution": "Some of these results are doubtful; see the notes after them.", "structure": {"cell": {"a": 13.023, "b": 4.417, "c": 9.73, "beta": 111.11}, "sites": [["Ba", "2a", 0, 0, 0], ["Ba", "4i", 0.4033, 0, 0.3239], ["Ga", "4i", 0.3159, 0, 0.7045], ["Al", "4i", 0.164, 0, 0.4335], ["Al", "4i", 0.2689, 0, 0.9438]], "relaxed_in": "r²SCAN", "starting_structure": "a calculated one from the Alexandria database"}, "values": {"sites": {"Ba1": {"Vzz_1e21_V_per_m2": -7.49, "asymmetry": 0.72, "isotope": "137Ba", "quadrupole_coupling_size_MHz": 42.7, "highest_NQR_line_MHz": 23.2}, "Ba2": {"Vzz_1e21_V_per_m2": 8.75, "asymmetry": 0.26, "isotope": "137Ba", "quadrupole_coupling_size_MHz": 49.9, "highest_NQR_line_MHz": 25.2}, "Ga": {"Vzz_1e21_V_per_m2": -1.83, "asymmetry": 0.89, "isotope": "69Ga", "quadrupole_coupling_size_MHz": 7.55, "highest_NQR_line_MHz": 4.25}, "Al1": {"Vzz_1e21_V_per_m2": -1.17, "asymmetry": 0.8, "Vzz_axis": "at 57° to its shortest bond (to Ga)", "isotope": "27Al", "quadrupole_coupling_size_MHz": 4.16, "highest_NQR_line_MHz": 1.14}, "Al2": {"Vzz_1e21_V_per_m2": 1.25, "asymmetry": 0.83, "Vzz_axis": "at 75° to its shortest bond (to Al)", "isotope": "27Al", "quadrupole_coupling_size_MHz": 4.43, "highest_NQR_line_MHz": 1.2}}}, "ground_state": {"method": "r²SCAN", "program": "dft", "energy_above_hull_meV_per_atom": 44, "magnetic_order": "none"}, "notes_on_the_results": {"notes": ["By Löwdin's projections, Al1's p orbital along the axis of Vzz holds 0.72 electrons, and the two across it 0.66 each on average; Al2's p orbital along the axis of Vzz holds 0.76 electrons, and the two across it 0.75 each on average. These counts move charge from anions to cations, so they compare only between sites with like neighbours, and to about 0.03 electron. In our tests an imbalance of under 0.2 electron followed the gradient poorly.", "At Ba1, Ba2 and Ga, a coarser mesh of k-points may change the gradient by up to a quarter, or by 0.04 × 10²¹ V/m² where it is small.", "Where the asymmetry is near 1, Vzz's sign and axis say little."]}, "run_times": {"this_property": ["r²SCAN single point with electric field gradients, 2 runs (9 atoms): 21 s (768 k-points) and 45 s (1,680 k-points) on 16 vCPUs (Intel Xeon).", "r²SCAN single point (9 atoms, 400 k-points): 18 s on 16 vCPUs (Intel Xeon).", "Together these used 22 vCPU-minutes."]}}